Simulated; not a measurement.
{"formula": "Mg2Zn3Al", "space_group": "R-3m", "property": "plasma frequency and Fermi velocity", "method": {"name": "r²SCAN", "program": "The DFT code and BoltzTraP2 26.3.1", "known_error": "In our tests on 28 metals, its plasma frequencies missed the measured ones by 13% in the median and were mostly too high, most of all in the magnets Fe and FeSn, at 1.7 and 2.6 times the measured."}, "notes": ["BoltzTraP2 interpolated the bands from 1469 irreducible k-points. The sums over the Fermi surface are at 300 K, without spin–orbit coupling. The plasma frequency is Drude's, unscreened. All electrons are taken to have one mean free path λ, which isn't calculated. Correlations that make electrons heavier are left out."], "structure": {"cell": {"a": 5.217, "c": 12.709}, "sites": [["Mg", "6c", 0, 0, 0.3746], ["Zn", "9d", 0.5, 0, 0.5], ["Al", "3a", 0, 0, 0]], "relaxed_in": "r²SCAN", "starting_structure": "a calculated one from the Alexandria database"}, "values": {"plasma_frequency_eV": 6.74, "rms_fermi_velocity_1e5_m_per_s": 9.49, "resistivity_times_mean_free_path_1e-16_ohm_m2": 11.0, "lowest_plasma_frequency_eV": 6.63, "highest_plasma_frequency_eV": 6.79, "resistivity_times_mean_free_path_along_best_axis_1e-16_ohm_m2": 11.0, "resistivity_times_mean_free_path_along_worst_axis_1e-16_ohm_m2": 11.0}, "ground_state": {"method": "r²SCAN", "program": "dft", "energy_above_hull_meV_per_atom": 27, "magnetic_order": "none"}, "notes_on_the_results": {"notes": ["The plasma frequency is 6.79 eV in the ab plane and 6.63 along c, with a root mean square of 6.74. On their own k-mesh, these sums have 0.32 states per eV and atom at the Fermi level."]}, "run_times": {"this_property": ["r²SCAN single point with band energies, 7 runs (6 atoms, 432 k-points): from 8 s (bands at 85 k-points) to 35 s (bands at 1,469 k-points) on 4 vCPUs, summing to 2.3 min.", "BoltzTraP2, band interpolation and Boltzmann transport, 4 runs (6 atoms, 5 bands): from 9 s (85 irreducible k-points) to 14 s (1,469 irreducible k-points) on 4 vCPUs (AMD EPYC), summing to 41 s.", "Together these used 12 vCPU-minutes."]}}